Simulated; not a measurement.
{"material": "amorphous SiO₂/largely crystalline HfO₂ with an oxide layer of 50% Ca and 50% V", "family": "dipole layers between amorphous silica and largely crystalline hafnia", "design": {"dopant": "V", "codopant": "Ca", "share": 50}, "added_cations_1e14_per_cm2": {"Ca": 3.63, "V": 3.63}, "method": "Learned potentials made this structure. NEP89 quenched the two films, and PET-MAD relaxed them, and then, with every mass set to 25 u, melted the middle of the stack at 5000 K, held it at 3200 K for 4.5 ps, cooled it to 1400 K in 9 ps and then to 100 K, and relaxed it. r²SCAN at 500 eV (PAW, Γ point, dipole correction) then relaxed it for up to 12 steps, towards 0.12 eV/Å. Atoms tagged 0 stayed where the potentials put them, and those tagged 2 moved as one body. The undoped stacks' and crystalline oxides' values were calculated beforehand in the DFT code, with the same PAW files. A threshold shift is the vacuum step of a blank, which is the same stack with a layer of HfO₂, less this stack's.", "check_against_measurements": "This method missed its check: for six elements, differences between mean shifts were 0.32 V off, where 0.25 was allowed and predicting no change gives 0.44. That supports a large change's direction, and not its size. The other quantities are unchecked. No measured shift was compared for Ca. No measured shift was compared for V.", "limits": "There is no silicon channel, gate metal or fixed charge, and the layer was put at the interface by hand. The potentials have no explicit long-range electrostatics. PET-MAD's energies favour large dipoles more than r²SCAN's do, so it probably exaggerates differences between layers. The slab's free faces can set its gap. The melt's height is fixed by an assumed volume for each oxide, which the added thickness mostly repeats.", "note": "This is one small glass. Its step scatters from glass to glass by 0.6 to 1.2 V, depending on the layer, so only the mean of many is a prediction. A state's shares are as the DFT code divides it among the atoms, and another division would give other shares.", "zero_of_the_shifts": "The blank only adds HfO₂ to HfO₂, which should shift nothing, yet its vacuum step lies 0.26 ± 0.05 V from that of the stack with no layer, for an unknown cause. So the zero of these shifts is unsure by about that much, and those from the blank were mostly more negative than the measured ones.", "threshold_shift_of_all_cells_V": {"mean": -0.454, "standard_error": 0.074, "cells": 126, "mean_from_the_stack_with_no_layer": -0.197}, "r2SCAN": {"vacuum_step_hafnia_less_silica_eV": -1.115, "slab_gap_eV": 1.772, "highest_filled_state_shares": {"O": 0.95, "Si": 0.0, "Hf": 0.04, "Ca": 0.0, "V": 0.0}, "lowest_empty_state_shares": {"O": 0.27, "Si": 0.02, "Hf": 0.0, "Ca": 0.0, "V": 0.7}, "threshold_shift_V": -0.307, "largest_force_left_eV_per_angstrom": 0.111, "dopants": {"Ca": {"effective_coordination_number": 5.25, "oxygen_bond_angstrom": 2.309, "share_of_its_oxygens_on_Si": 0.37, "share_of_its_oxygens_on_Hf": 0.47}, "V": {"effective_coordination_number": 3.76, "oxygen_bond_angstrom": 1.717, "share_of_its_oxygens_on_Si": 0.35, "share_of_its_oxygens_on_Hf": 0.47}}, "Si_O_Si_bridges": 43, "oxygens_on_one_Si": 11, "O_O_bonds": 0}, "structure_from_the_learned_potentials": {"cell_angstrom": [10.5, 10.5, 29.0], "elements": "O O Si O O O O O O Si Si O Si Si Si O O O Si O O O Si O O O Si Si O O Si O O O Si O Si O O Si O O O O O Si O Si O Si Si O O Si Si Si O O O O O Si O O O O Si Si O O O O Hf Hf O Hf O O Hf O Hf O O Hf Hf O Hf O Hf O O O O O O Hf O O O O O Hf O Hf O O Hf Hf O O Hf O O O O O O O O O Hf O O O O Hf O O Hf Hf Hf O O Hf O Hf Hf O O O O O Hf O O O Ca Ca O V Ca V O V O O O O O V O O O O O Ca", "tags": "1000010001111101010001000001111010010001110111011001110010010001001010101112121211112221212222111111221111212121222121221211221211112222222211221111111111111111111111", "positions_angstrom": [[5.448, 4.506, 10.035], [2.27, 1.735, 8.26], [4.449, 5.534, 6.062], [8.019, 7.15, 5.07], [8.524, 3.012, 6.294], [10.468, 4.83, 10.408], [5.318, 6.712, 5.321], [0.569, 9.319, 8.51], [6.514, 10.289, 7.56], [3.024, 0.781, 9.543], [2.445, 7.446, 11.817], [5.809, 8.541, 9.55], [0.889, 1.565, 11.396], [4.871, 8.947, 10.783], [6.81, 8.898, 8.377], [0.348, 0.754, 12.727], [5.598, 1.404, 5.697], [8.33, 9.052, 9.028], [6.651, 0.181, 5.962], [6.735, 7.722, 7.267], [9.37, 0.597, 7.713], [8.454, 2.722, 13.646], [8.494, 4.187, 7.407], [1.124, 5.967, 8.185], [9.398, 8.479, 6.76], [2.342, 7.92, 7.038], [1.857, 1.486, 6.672], [9.605, 3.51, 10.06], [4.319, 10.451, 10.647], [1.694, 2.902, 11.811], [7.669, 2.711, 12.231], [7.057, 4.287, 8.107], [3.892, 4.235, 11.992], [2.818, 5.676, 5.968], [5.484, 4.293, 8.452], [3.697, 2.214, 10.282], [4.62, 2.615, 6.195], [8.17, 0.663, 5.525], [8.886, 5.684, 6.99], [6.146, 7.435, 13.045], [5.084, 7.37, 14.258], [5.845, 8.836, 12.129], [1.88, 10.378, 6.44], [7.232, 8.247, 16.954], [10.165, 2.048, 10.482], [1.235, 5.579, 9.742], [4.791, 5.529, 7.657], [2.923, 3.492, 10.933], [2.101, 9.809, 14.883], [1.972, 9.331, 7.673], [1.638, 6.504, 6.719], [8.272, 3.579, 10.973], [3.802, 7.757, 11.007], [5.418, 4.678, 11.641], [9.27, 1.555, 6.39], [6.573, 7.714, 5.648], [1.43, 6.854, 10.72], [0.367, 1.914, 6.113], [4.869, 4.063, 5.462], [5.258, 0.254, 18.124], [4.868, 2.918, 7.796], [9.285, 6.987, 6.108], [3.149, 9.836, 8.665], [6.232, 3.507, 12.419], [9.59, 3.572, 8.435], [6.321, 9.27, 5.175], [3.473, 0.373, 15.076], [9.541, 9.507, 8.017], [1.771, 0.529, 10.573], [3.066, 2.214, 5.875], [2.488, 4.559, 9.816], [0.346, 6.641, 5.717], [4.782, 4.358, 19.818], [8.303, 4.441, 19.839], [2.885, 0.906, 16.518], [3.086, 0.808, 22.393], [3.27, 0.536, 20.062], [8.336, 9.899, 21.914], [4.807, 9.564, 19.75], [6.585, 7.494, 23.928], [8.341, 1.703, 15.374], [8.15, 0.382, 18.148], [10.037, 5.784, 20.267], [2.996, 1.855, 18.545], [10.086, 6.055, 22.404], [3.082, 4.681, 23.878], [8.339, 3.391, 23.501], [7.232, 1.192, 11.919], [4.837, 8.642, 23.498], [9.904, 1.947, 16.437], [1.337, 7.171, 22.112], [4.834, 1.926, 22.108], [4.836, 7.174, 22.11], [3.084, 9.932, 23.861], [3.23, 8.332, 19.909], [8.309, 9.803, 19.802], [10.199, 8.866, 13.605], [10.408, 9.69, 16.257], [10.087, 6.971, 16.82], [9.917, 0.546, 20.194], [10.084, 7.494, 23.927], [3.086, 6.054, 22.404], [4.902, 5.707, 18.262], [3.224, 6.992, 18.364], [9.735, 8.333, 19.162], [10.063, 3.31, 20.013], [6.585, 6.058, 22.402], [10.021, 1.917, 18.475], [10.09, 2.241, 23.921], [8.261, 3.049, 18.292], [8.336, 8.645, 23.499], [6.58, 5.819, 20.245], [8.341, 4.65, 21.922], [1.34, 1.925, 22.102], [1.331, 9.897, 21.914], [6.625, 0.573, 20.274], [6.588, 9.937, 23.87], [4.753, 2.852, 18.303], [4.841, 9.898, 21.915], [10.091, 4.683, 23.879], [1.314, 4.447, 19.82], [3.086, 2.238, 23.928], [6.545, 3.306, 20.092], [3.026, 3.254, 20.082], [4.831, 4.647, 21.922], [4.835, 3.39, 23.503], [6.687, 8.501, 19.83], [6.586, 4.684, 23.872], [6.486, 7.03, 18.466], [6.319, 10.013, 16.526], [6.572, 1.887, 18.592], [4.862, 8.24, 18.04], [8.334, 7.174, 22.11], [10.088, 0.806, 22.395], [6.586, 2.244, 23.924], [1.336, 8.641, 23.499], [6.586, 0.808, 22.396], [3.088, 7.491, 23.93], [10.085, 9.935, 23.87], [8.337, 1.925, 22.108], [1.229, 6.07, 18.489], [3.12, 6.724, 16.227], [1.339, 3.39, 23.5], [1.336, 4.646, 21.919], [7.641, 7.681, 13.505], [1.331, 3.025, 18.274], [1.284, 9.404, 19.816], [8.067, 9.766, 12.643], [3.118, 5.744, 20.167], [10.01, 6.764, 18.43], [8.842, 8.141, 15.394], [1.029, 9.769, 13.418], [8.363, 5.927, 18.353], [1.409, 10.0, 16.786], [7.855, 10.303, 14.963], [3.486, 1.236, 13.778], [4.168, 4.838, 14.696], [4.795, 9.986, 15.31], [6.671, 1.654, 16.429], [3.673, 6.34, 14.677], [1.93, 8.973, 12.229], [1.148, 0.516, 18.223], [5.908, 6.131, 12.086], [2.567, 6.648, 13.198], [1.966, 8.643, 17.578], [4.934, 1.474, 12.21]]}, "structure_after_r2SCAN": {"cell_angstrom": [10.5, 10.5, 29.0], "elements": "O O Si O O O O O O Si Si O Si Si Si O O O Si O O O Si O O O Si Si O O Si O O O Si O Si O O Si O O O O O Si O Si O Si Si O O Si Si Si O O O O O Si O O O O Si Si O O O O Hf Hf O Hf O O Hf O Hf O O Hf Hf O Hf O Hf O O O O O O Hf O O O O O Hf O Hf O O Hf Hf O O Hf O O O O O O O O O Hf O O O O Hf O O Hf Hf Hf O O Hf O Hf Hf O O O O O Hf O O O Ca Ca O V Ca V O V O O O O O V O O O O O Ca", "tags": "1000010001111101010001000001111010010001110111011001110010010001001010101112121211112221212222111111221111212121222121221211221211112222222211221111111111111111111111", "positions_angstrom": [[5.415, 4.519, 10.028], [2.27, 1.735, 8.26], [4.449, 5.534, 6.062], [8.019, 7.15, 5.07], [8.524, 3.012, 6.294], [10.427, 4.861, 10.404], [5.318, 6.712, 5.321], [0.569, 9.319, 8.51], [6.514, 10.289, 7.56], [3.006, 0.793, 9.546], [2.396, 7.5, 11.757], [5.799, 8.556, 9.541], [0.856, 1.593, 11.394], [4.825, 8.966, 10.746], [6.81, 8.898, 8.377], [0.273, 0.753, 12.694], [5.598, 1.404, 5.697], [8.326, 9.059, 9.027], [6.651, 0.181, 5.962], [6.735, 7.722, 7.267], [9.37, 0.597, 7.713], [8.444, 2.802, 13.541], [8.494, 4.187, 7.407], [1.124, 5.967, 8.185], [9.398, 8.479, 6.76], [2.342, 7.92, 7.038], [1.857, 1.486, 6.672], [9.575, 3.538, 10.056], [4.288, 10.476, 10.621], [1.638, 2.941, 11.805], [7.626, 2.756, 12.154], [7.057, 4.287, 8.107], [3.854, 4.28, 12.001], [2.818, 5.676, 5.968], [5.484, 4.293, 8.452], [3.662, 2.238, 10.296], [4.62, 2.615, 6.195], [8.17, 0.663, 5.525], [8.886, 5.684, 6.99], [6.098, 7.478, 13.016], [5.04, 7.394, 14.233], [5.765, 8.872, 12.108], [1.88, 10.378, 6.44], [7.105, 8.412, 16.774], [10.109, 2.077, 10.508], [1.205, 5.595, 9.743], [4.791, 5.529, 7.657], [2.89, 3.511, 10.954], [2.11, 9.822, 14.808], [1.972, 9.331, 7.673], [1.638, 6.504, 6.719], [8.2, 3.629, 10.895], [3.751, 7.78, 10.937], [5.375, 4.709, 11.63], [9.27, 1.555, 6.39], [6.573, 7.714, 5.648], [1.369, 6.901, 10.683], [0.367, 1.914, 6.113], [4.869, 4.063, 5.462], [4.993, 0.638, 17.964], [4.868, 2.918, 7.796], [9.285, 6.987, 6.108], [3.149, 9.836, 8.665], [6.187, 3.531, 12.395], [9.59, 3.572, 8.435], [6.321, 9.27, 5.175], [3.359, 0.521, 14.888], [9.541, 9.507, 8.017], [1.724, 0.565, 10.547], [3.066, 2.214, 5.875], [2.456, 4.581, 9.838], [0.346, 6.641, 5.717], [4.684, 4.693, 19.659], [8.19, 4.722, 19.696], [2.739, 1.144, 16.284], [2.963, 1.149, 22.231], [3.142, 0.881, 19.926], [8.212, 10.241, 21.752], [4.679, 9.912, 19.599], [6.461, 7.836, 23.766], [8.26, 1.823, 15.278], [7.773, 0.465, 17.891], [9.912, 6.13, 20.11], [2.96, 2.162, 18.369], [9.962, 6.397, 22.242], [2.958, 5.023, 23.716], [8.216, 3.732, 23.339], [7.199, 1.238, 11.838], [4.714, 8.984, 23.336], [9.781, 2.199, 16.356], [1.214, 7.513, 21.95], [4.711, 2.267, 21.946], [4.713, 7.515, 21.948], [2.96, 10.273, 23.699], [3.117, 8.676, 19.749], [8.153, 10.111, 19.644], [10.183, 8.842, 13.522], [10.335, 10.054, 15.958], [10.027, 7.233, 16.724], [9.752, 0.885, 19.96], [9.961, 7.835, 23.765], [2.963, 6.396, 22.242], [4.776, 6.054, 18.106], [3.105, 7.33, 18.22], [9.584, 8.661, 19.011], [10.002, 3.672, 19.875], [6.462, 6.399, 22.24], [10.031, 2.289, 18.341], [9.966, 2.582, 23.759], [8.186, 3.258, 18.21], [8.213, 8.987, 23.337], [6.459, 6.126, 20.092], [8.218, 4.991, 21.76], [1.217, 2.267, 21.94], [1.208, 10.238, 21.752], [6.496, 0.91, 20.097], [6.465, 10.279, 23.708], [4.656, 3.232, 18.098], [4.718, 10.24, 21.753], [9.967, 5.025, 23.717], [1.247, 4.781, 19.673], [2.962, 2.579, 23.766], [6.42, 3.62, 19.915], [2.947, 3.565, 19.912], [4.708, 4.989, 21.76], [4.712, 3.732, 23.341], [6.547, 8.818, 19.68], [6.463, 5.026, 23.71], [6.366, 7.33, 18.329], [6.207, 10.212, 16.476], [6.427, 2.199, 18.393], [4.768, 8.61, 17.855], [8.211, 7.516, 21.948], [9.964, 1.148, 22.233], [6.462, 2.585, 23.762], [1.213, 8.982, 23.337], [6.462, 1.15, 22.234], [2.965, 7.833, 23.768], [9.962, 10.277, 23.708], [8.214, 2.266, 21.946], [1.136, 6.422, 18.399], [2.955, 6.968, 16.12], [1.215, 3.731, 23.338], [1.213, 4.987, 21.757], [7.596, 7.751, 13.44], [1.286, 3.37, 18.097], [1.157, 9.735, 19.66], [8.028, 9.818, 12.563], [3.02, 6.075, 20.024], [9.881, 7.069, 18.333], [8.752, 8.321, 15.308], [0.986, 9.789, 13.386], [8.243, 6.207, 18.216], [1.307, 10.305, 16.622], [7.731, 10.43, 14.873], [3.228, 1.281, 13.528], [3.972, 4.923, 14.769], [4.766, 10.296, 15.112], [6.563, 1.934, 16.243], [3.572, 6.446, 14.642], [1.902, 9.027, 12.187], [1.075, 0.833, 18.057], [5.87, 6.166, 12.063], [2.527, 6.702, 13.132], [1.802, 8.938, 17.438], [4.918, 1.462, 12.201]]}, "run_times": ["melt and quench of 2 cells with the learned potential PET-MAD, 64 runs (166 atoms): 2,355 to 5,177 s each on 4 vCPUs (AMD EPYC, Intel Xeon).", "r²SCAN relaxation, 128 runs (166 atoms): 123 to 894 s each on 16 vCPUs (AMD EPYC, Intel Xeon).", "HSE06 single point, 4 runs (166 atoms): 862 to 1,132 s each on 16 vCPUs (Intel Xeon)."]}